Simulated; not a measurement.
{"formula": "SiS0.5Se1.5", "space_group": "Ibam", "property": "random alloy", "of": {"alloy": "Si(S1-xSex)2", "x": 0.75}, "method": {"name": "r²SCAN+rVV10 on a special quasirandom cell of 108 atoms, at 0 K and without the entropy of mixing; the gap is HSE06's without spin–orbit coupling, self-consistent on one k-point, plus what a dense mesh adds in the end members, and with degenerate band edges averaged", "program": "The DFT code, and icet 4.0 for the arrangement", "known_error": "In our tests on 150 semiconductors to which it gave 1 to 4 eV, HSE06 missed the measured gap by 0.3 eV on average, and was up to about 1 eV too narrow in ionic ones; in 15 alloys, mostly of tetrahedral semiconductors, its bowing was 0.2 eV off on average."}, "notes": ["A point with no name holds a band edge of an end member, and in the alloy may lie on a valley's slope.", "The distances are means over each shared site's 2 nearest atoms.", "The formation energy is relative to diamond Si, trigonal Se and orthorhombic S₈.", "Coordinates of k are in the reciprocal axes of the conventional cell."], "structure": {"cell": {"a": 5.848, "b": 9.678, "c": 5.761}, "sites": [["Si", "4a", 0, 0, 0.25], [{"S": 0.25, "Se": 0.75}, "8j", 0.2139, 0.1222, 0]], "relaxed_in": "r²SCAN+rVV10", "starting_structure": "one between the relaxed SiS2 and SiSe2, both begun in the structure of SiS2, which is a measured one from the Crystallography Open Database"}, "values": {"band_gap_eV": 2.86, "band_gap_with_spin_orbit_eV": 2.86, "gap_type": "indirect", "valence_top_at": "near k = (0.55, 0, 0)", "conduction_bottom_at": "zone-boundary point k = (0, 1, 0)", "least_direct_gap_eV": 3.12, "gaps_to_the_conduction_edge_at_other_points_eV": {"near k = (0, 1, 0.17)": 2.91}, "bowing_at_this_x_eV": 0.52, "end_members_gaps_in_this_structure_eV": {"SiS2": 3.84, "SiSe2": 2.64}, "mixing_energy_meV_per_atom": 3.2, "interaction_parameter_eV_per_shared_site": 0.025, "formation_energy_eV_per_atom": -0.551, "density_g_per_cm3": 3.31, "volume_Å3_per_atom": 27.17, "volume_above_vegards_law_percent": 0.4, "mean_nearest_neighbour_distances_Å": {"Si–S": 2.14, "Si–Se": 2.28}}, "ground_state": {"method": "r²SCAN+rVV10", "program": "dft", "energy_above_hull_meV_per_atom": 16}, "notes_on_the_results": {"notes": ["The bowing is of the gap from near k = (0.55, 0, 0) to zone-boundary point k = (0, 1, 0), which is 3.90 eV in SiS2 and 2.64 in SiSe2.", "Among measured and predicted phases the hull is of SiSe2 (P2_1/c) and SiS2 (P2_1/c), and lies 13 meV per atom below the end members in this structure, from which the mixing energy is taken.", "The structure is the supercell's average, in SiS2's symmetry, and the atoms lie up to 0.21 Å from its sites. A learned potential took the relaxation's first steps, and DFT finished it.", "The SiSe₂ on the hull lies 15 meV per atom below a measured form, which is in space group Ibam (COD 2107125).", "The SiS₂ on the hull lies 7 meV per atom below a measured form, which is in space group Ibam (COD 1010272).", "Another structure of this formula, one from OQMD in space group Cm, lies 1 meV per atom above the crystal, which counts as a tie, and has nearly the same volume."]}, "run_times": {"this_property": ["r²SCAN+rVV10 single point, 4 runs (6 atoms): from 4 s (72 k-points, spin-polarised) to 11 s (144 k-points) on 4 vCPUs (AMD EPYC), summing to 32 s.", "r²SCAN+rVV10 relaxation, 4 runs (6 atoms): from 5 s (245 k-points, 2 steps) to 13 s (72 k-points, 10 steps) on 4 vCPUs (AMD EPYC), summing to 31 s.", "r²SCAN+rVV10 relaxation, 2 runs: 7 s (6 atoms, 245 k-points, 2 steps) and 3.7 min (108 atoms, 2×2×2 k-mesh, 6 steps) on 16 vCPUs (AMD EPYC).", "r²SCAN+rVV10 single point with band energies, 6 runs (6 atoms): from 4 s (72 k-points, bands at 11 k-points) to 8 s (72 k-points, bands at 78 k-points) on 4 vCPUs (AMD EPYC), summing to 34 s.", "r²SCAN+rVV10 single point with band energies (108 atoms, 1 k-point, bands at 4 k-points): 57 s on 16 vCPUs (AMD EPYC).", "The learned potential PET-MAD, first guess at the structure, which DFT may not use (6 atoms): 12 s on 4 vCPUs (AMD EPYC).", "The learned potential PET-MAD, relaxations of the shaken end members, with the choice of their supercell (108 atoms): 2.9 min on 4 vCPUs (AMD EPYC).", "HSE06 single point with band energies, 4 runs (6 atoms, bands at 5 k-points): from 7 s (32 k-points) to 19 s (18 k-points) on 16 vCPUs (AMD EPYC), summing to 51 s.", "icet and the learned potential PET-MAD, search for a special quasirandom structure, and its relaxation to start DFT from (108 atoms): 81 s on 4 vCPUs (AMD EPYC).", "r²SCAN+rVV10+SOC single point with band energies, 2 runs (6 atoms, 18 k-points, bands at 5 k-points): 7 to 10 s each on 4 vCPUs (AMD EPYC).", "HSE06 single point with unfolded bands (108 atoms, 1 k-point, bands at 3 k-points): 24 min on 32 vCPUs (AMD EPYC).", "Together these used 15 vCPU-hours.", "Its runs, timed or not, include those on its pure end members."]}}